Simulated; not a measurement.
{"formula": "Rb2KCuO2", "space_group": "Pnnm", "property": "band gap", "method": {"name": "HSE06, without phonons or spin–orbit coupling, but for the values that name the coupling", "program": "dft", "known_error": "In our tests on 80 compounds of Cu or Ag, HSE06 missed the measured gap by 0.35 eV on average, and was usually too narrow."}, "notes": ["Coordinates of k are in the reciprocal axes of the conventional cell.", "The remaining notes are on the crystal's structure and ground state.", "r²SCAN binds monovalent Cu in oxides too weakly against divalent Cu and the metal, by about 0.1 eV for each Cu atom in our test against measurement. So it makes Cu₂O unstable against CuO and Cu, though the real one is stable."], "structure": {"cell": {"a": 5.95, "b": 10.603, "c": 4.323}, "sites": [["Rb", "4g", 0.389, 0.246, 0], ["K", "2a", 0, 0, 0], ["Cu", "2c", 0, 0.5, 0], ["O", "4g", 0.2404, 0.6021, 0]], "relaxed_in": "r²SCAN", "starting_structure": "a calculated one from the Alexandria database"}, "values": {"band_gap_eV": 2.79, "gap_type": "indirect", "valence_top_at": "zone-boundary point k = (0.5, 0, 0.5)", "conduction_bottom_at": "Γ", "least_direct_gap_eV": 2.92, "least_direct_gap_at": "Γ", "band_gap_with_spin_orbit_eV": 2.78}, "ground_state": {"method": "r²SCAN", "program": "dft", "energy_above_hull_meV_per_atom": 45, "band_gap_eV": 1.66, "magnetic_order": "none"}, "notes_on_the_results": {"notes": ["The gap with spin–orbit coupling is HSE06's, less the 0.01 eV that the coupling takes from the gap in r²SCAN on this structure."]}, "run_times": {"this_property": ["HSE06 single point with band energies (12 atoms, 54 k-points, bands at 8 k-points): 13 s on 16 vCPUs (Intel Xeon).", "r²SCAN+SOC single point with band energies (12 atoms, 36 k-points, with a search for the band edges over many further k-points): 14 s on 16 vCPUs (Intel Xeon).", "Together these used 7.2 vCPU-minutes.", "Of these, the runs added for a study of the band edges with spin–orbit coupling (methods run: r²SCAN+SOC) used 3.7 vCPU-minutes.", "A calculation may also rest on runs that weren't added for it."]}}